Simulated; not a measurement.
{"material": "P-6m2 TaN(10-10) on Pnma CsPbBr₃(010)", "family": "metals on semiconductors and insulators", "design": {"substrate": "CsPbBr3", "film": "TaN P-6m2", "fit": 1}, "method": "One abrupt interface between two stoichiometric slabs in vacuum, at 0 K, with the film strained to the substrate. Indices are on the axes of each space group's standard setting. Each crystal was relaxed beforehand in r²SCAN+rVV10 in VASP. The learned potential PET-MAD ranked its faces and endings, and with D3 chose the arrangement, and but for magnetic metals and some other magnets set the film's thinning and inner displacements and each slab's far face, which DFT holds as they are. r²SCAN+rVV10 in our DFT code (PAW, 480 eV, dipole correction) relaxed up to 6 Å on each side of the interface, and the same atoms of each slab alone, for up to three pairs of endings. The values are those of the pair with the highest work of separation less the cost of its two cuts, which is the potential's less what the bare slabs gain in DFT. Band edges are those of the unstrained bulk crystals in HSE06, plus any spin–orbit shift, lined up by the atoms' potentials in each slab's middle, and followed to the interface along any field there. The spin–orbit shifts of CsPbBr₃ are HSE06's own, on that build. They're how far the whole zone's edges move, against the mean potential, when the coupling is turned on.", "check_against_measurements": {"summary": "The barriers were compared with published measurements on 249 pairs, whatever face was measured and with a pair's two barriers related by its measured gap, and were 0.45 eV off for electrons and 0.53 for holes (root mean square), with the largest misses on wide gaps. Their differences between two substrates under one metal beat predicting none, though for electrons only narrowly without the gaps of over 5 eV, but those between two metals on one substrate didn't: they were 0.44 eV off against 0.38, though 70% of those measured at 0.2 eV or more had the right sign. The works were compared with those of 62 pairs, mostly from liquid drops on ceramics or glass and then raised by 28% (the median by which the solid metals' calculated surface energies exceed their liquids' measured surface tensions), and were 0.76 J/m² too high on average, most of all on nitrides, SiC and diamond, and their differences were worse than predicting none (1.04 against 0.54 J/m²). The dipole is unchecked. Where two metals' barriers were calculated to differ by 0.65 eV or more, the measured difference was typically a third of that, so a ranking of metals is the calculation's, and may not hold in real contacts. The 25 electron barriers that were calculated at 0.6 eV or less, with 1.5 eV or more for holes, were 0.5 eV too low on average. About a fifth of the library was added after this comparison: most of its magnets, ordered alloys and semimetals, every crystal of over 24 atoms, and those with Pr, Nd or a noble gas. Eleven electron barriers with those metals, seven of them Cr's, were then 0.77 eV off, or 0.43 without Cr on BN, which was 2.2 eV too low. Three more were stopped unfinished.", "properties": {"electron barrier": {"bar": "missed, with an error in a change of substrate of 0.63 eV, against a bar of 0.40 and 1.31 for predicting no change", "least_change_taken_as_resolved": "0.65 eV"}, "hole barrier": {"bar": "missed, with an error in a change of substrate of 0.80 eV, against a bar of 0.40 and 1.71 for predicting no change", "least_change_taken_as_resolved": "0.8 eV"}}, "failed": {"a barrier's change between two metals on one substrate": "an error of 0.44 eV, against a bar of 0.40 and 0.38 for predicting no change", "work of separation": "an error in a change of 1.04 J/m², against a bar of 0.45 and 0.54 for predicting no change"}}, "known_limit": "Against measurements of liquid metals on crystals with a gap, this method's works of separation did worse than predicting no change. They are those of ideal, clean faces, and can be many times the measured ones, above all on diamond, SiC and nitrides.", "warnings": ["Nothing tests how far the two crystals would react in time, or whether this interface could be grown. Other faces, endings or oxygen contents can give very different values."], "caution": "Some of these results are doubtful; see the notes after them.", "substrate": {"formula": "CsPbBr3", "space_group": "Pnma", "lattice_lengths_A": [8.429, 11.757, 7.938], "face": "(010)", "cells_in_the_ending": 1, "outer_planes_before_relaxing": "Br₂, Pb₂ at 0.4 Å, Br₂ at 0.8 Å", "on_the_relaxed_bare_face": "each element's outermost atom lies at a depth of 0.0 Å for Br, 0.2 Å for Pb and 3.1 Å for Cs", "hse06_gap_eV": 1.47, "r2scan_rvv10_gap_without_spin_orbit_coupling_eV": 2.33, "spin_orbit_coupling_included": true, "bare_ionisation_energy_eV": 5.86, "bare_electron_affinity_eV": 4.39}, "film": {"formula": "TaN", "space_group": "P-6m2", "lattice_lengths_A": [2.931, 2.931, 2.881], "face": "(10-10)", "cells_in_the_ending": 1, "outer_planes_before_relaxing": "N, Ta at 0.8 Å, N at 2.5 Å", "on_the_relaxed_bare_face": "each element's outermost atom lies at a depth of 0.0 Å for N and 0.6 Å for Ta", "note": "The lattice lengths are the unstrained crystal's, and the bare levels the strained film's.", "bare_work_function_eV": 5.48}, "fit": "8 cells of TaN(10-10) on 1 of CsPbBr₃(010), with [1-21-3] along [001], in 66.9 Å² and 120 atoms; the film is strained by +2.7% and −3.5% in the plane and +0.5% along its normal", "values": {"electron_barrier_eV": 1.29, "hole_barrier_eV": 0.18, "work_of_separation_J_per_m2": 0.45, "shortest_distance_across_A": 3.23, "interface_dipole_eV": -0.2}, "standard_errors": {}, "definitions": {"electron_barrier_eV": "The substrate's conduction edge less the Fermi level.", "hole_barrier_eV": "The Fermi level less the substrate's valence edge.", "work_of_separation_J_per_m2": "The energy to part the interface into two relaxed slabs, with the film still strained.", "shortest_distance_across_A": "The shortest distance between an atom of the substrate and one of the film.", "interface_dipole_eV": "How far joining raises the film's levels against the substrate's, from where a common vacuum level puts them."}, "search": ["the learned potential PET-MAD, with D3's dispersion, relaxed 32 placings of 2 pairs of endings, and has a work of separation of 0.45 J/m² for this one", "CsPbBr₃ ends, before relaxing and in one cell of its face, in Br₂, Pb₂ at 0.4 Å, Br₂ at 0.8 Å", "TaN ends, before relaxing and in one cell of its face, in N, Ta at 0.8 Å, N at 2.5 Å"], "other_endings": ["in the same DFT with CsPbBr₃ ending in Cs₂Br₂, Br₂ at 2.5 Å, Pb₂ at 2.9 Å, which ranks 0.14 J/m² behind: electron barrier 1.52 eV, hole barrier −0.05 eV, dipole +0.80 eV and work of separation 0.31 J/m², with a bare ionisation energy of 4.63 eV for CsPbBr₃ and Ta–Br nearest across (its joined cell's furthest atom, of Br, moved 0.38 Å; less sure, for charge in r²SCAN's own bands and a negative barrier)"], "bonding": "shortest distance across 3.23 Å (N–Pb, the film's atom first); contacts within 1.17 times their covalent radii and 0.7 Å of both atoms' shortest: Ta–Pb 3.0 per nm² at 3.25 Å, Ta–Br 3.0 per nm² at 3.28–3.35 Å", "structure": {"cell_A": [[7.938, 0.0, 0.0], [0.0, 8.429, 0.0], [0.0, 0.0, 48.0]], "symbols": "Cs Cs Br Br Br Br Pb Pb Br Br Cs Cs Br Br Br Br Pb Pb Br Br Cs Cs Br Br Br Br Pb Pb Br Br Cs Cs Br Br Br Br Pb Pb Br Br Ta N Ta N Ta N Ta N Ta N Ta N Ta N Ta N Ta N Ta N Ta N Ta N Ta N Ta N Ta N Ta N Ta N Ta N Ta N Ta N Ta N Ta N Ta N Ta N Ta N Ta N Ta N Ta N Ta N Ta N Ta N Ta N Ta N Ta N Ta N Ta N Ta N Ta N Ta N Ta N", "substrate_atoms": 40, "positions_from_the_learned_potential_A": [[4.01, 7.87, 7.24], [7.91, 3.66, 7.24], [3.62, 4.26, 6.96], [0.33, 0.03, 6.95], [5.49, 1.66, 9.56], [6.42, 5.88, 9.56], [3.96, 4.21, 9.88], [0.01, 8.42, 9.88], [2.47, 6.78, 10.35], [1.5, 2.57, 10.35], [3.79, 0.58, 12.91], [0.18, 4.8, 12.91], [4.48, 4.18, 12.91], [7.43, 8.4, 12.91], [1.51, 2.56, 15.44], [2.46, 6.78, 15.44], [0.0, 0.0, 15.85], [3.97, 4.21, 15.85], [6.43, 5.87, 16.26], [5.48, 1.65, 16.26], [4.15, 7.85, 18.79], [7.76, 3.63, 18.79], [3.46, 4.25, 18.79], [0.51, 0.03, 18.79], [5.48, 1.65, 21.32], [6.43, 5.87, 21.32], [3.97, 4.21, 21.73], [0.0, 0.0, 21.73], [2.46, 6.78, 22.14], [1.51, 2.56, 22.14], [4.01, 0.24, 24.83], [7.92, 4.5, 24.82], [4.31, 4.26, 24.67], [7.6, 8.41, 24.67], [1.93, 2.27, 26.91], [2.04, 6.48, 26.96], [0.07, 0.13, 27.62], [3.88, 4.32, 27.62], [5.95, 6.44, 27.46], [5.96, 2.23, 27.42], [3.98, 4.36, 41.05], [1.99, 4.35, 40.19], [2.99, 5.41, 38.51], [1.0, 5.4, 37.65], [3.98, 4.35, 35.97], [2.0, 4.35, 35.11], [3.0, 5.4, 33.42], [1.01, 5.4, 32.58], [2.0, 6.46, 30.81], [2.0, 4.35, 30.19], [0.01, 4.36, 41.05], [5.96, 4.35, 40.19], [6.96, 5.41, 38.51], [4.97, 5.4, 37.65], [0.01, 4.35, 35.97], [5.97, 4.35, 35.11], [6.96, 5.4, 33.41], [4.98, 5.4, 32.58], [5.97, 6.45, 30.73], [5.97, 4.34, 30.19], [1.99, 2.25, 41.05], [0.01, 2.25, 40.19], [1.0, 3.3, 38.51], [6.96, 3.3, 37.65], [2.0, 2.24, 35.97], [0.01, 2.24, 35.11], [1.01, 3.29, 33.42], [6.96, 3.3, 32.57], [0.02, 4.35, 30.83], [0.03, 2.24, 30.19], [3.98, 0.14, 41.05], [1.99, 0.14, 40.19], [2.99, 1.19, 38.51], [1.0, 1.19, 37.65], [3.98, 0.13, 35.97], [2.0, 0.13, 35.11], [3.0, 1.19, 33.42], [1.01, 1.19, 32.59], [2.0, 2.24, 30.82], [2.0, 0.13, 30.19], [5.96, 2.25, 41.05], [3.98, 2.25, 40.19], [4.97, 3.3, 38.51], [2.99, 3.3, 37.65], [5.97, 2.24, 35.97], [3.98, 2.24, 35.11], [4.98, 3.29, 33.41], [2.99, 3.29, 32.59], [3.99, 4.35, 30.85], [3.96, 2.24, 30.19], [0.01, 0.14, 41.05], [5.96, 0.14, 40.19], [6.96, 1.19, 38.51], [4.97, 1.19, 37.65], [0.01, 0.13, 35.97], [5.97, 0.13, 35.11], [6.96, 1.19, 33.41], [4.98, 1.19, 32.57], [5.97, 2.24, 30.73], [5.97, 0.13, 30.18], [1.99, 6.47, 41.05], [0.01, 6.46, 40.19], [1.0, 7.51, 38.51], [6.96, 7.51, 37.65], [2.0, 6.46, 35.97], [0.01, 6.46, 35.11], [1.01, 7.51, 33.42], [6.96, 7.51, 32.58], [0.02, 0.13, 30.85], [0.04, 6.46, 30.19], [5.96, 6.47, 41.05], [3.98, 6.46, 40.19], [4.97, 7.51, 38.51], [2.99, 7.51, 37.65], [5.97, 6.46, 35.97], [3.98, 6.46, 35.11], [4.98, 7.51, 33.41], [3.0, 7.51, 32.58], [3.99, 0.14, 30.83], [3.96, 6.45, 30.19]], "relaxed_positions_A": [[4.01, 7.87, 7.24], [7.91, 3.66, 7.24], [3.62, 4.26, 6.96], [0.33, 0.03, 6.95], [5.49, 1.66, 9.56], [6.42, 5.88, 9.56], [3.96, 4.21, 9.88], [0.01, 8.42, 9.88], [2.47, 6.78, 10.35], [1.5, 2.57, 10.35], [3.79, 0.58, 12.91], [0.18, 4.8, 12.91], [4.48, 4.18, 12.91], [7.43, 8.4, 12.91], [1.51, 2.56, 15.44], [2.46, 6.78, 15.44], [0.0, 0.0, 15.85], [3.97, 4.21, 15.85], [6.43, 5.87, 16.26], [5.48, 1.65, 16.26], [4.15, 7.85, 18.79], [7.76, 3.63, 18.79], [3.46, 4.25, 18.79], [0.51, 0.03, 18.79], [5.48, 1.65, 21.32], [6.43, 5.87, 21.32], [3.97, 4.21, 21.73], [0.0, 0.0, 21.73], [2.46, 6.78, 22.14], [1.51, 2.56, 22.14], [3.99, 0.31, 24.76], [7.93, 4.56, 24.76], [4.28, 4.28, 24.71], [7.64, 8.45, 24.71], [1.91, 2.3, 26.96], [2.08, 6.52, 27.01], [0.06, 0.12, 27.59], [3.92, 4.32, 27.59], [5.97, 6.44, 27.45], [5.96, 2.23, 27.4], [3.98, 4.36, 41.03], [1.99, 4.35, 40.17], [2.99, 5.41, 38.5], [1.0, 5.4, 37.64], [3.98, 4.35, 35.95], [2.0, 4.35, 35.09], [2.99, 5.4, 33.4], [1.0, 5.4, 32.55], [2.0, 6.46, 30.8], [2.0, 4.35, 30.19], [0.01, 4.36, 41.03], [5.96, 4.35, 40.17], [6.96, 5.41, 38.5], [4.97, 5.4, 37.64], [0.01, 4.35, 35.95], [5.97, 4.35, 35.09], [6.96, 5.4, 33.39], [4.98, 5.4, 32.56], [5.97, 6.45, 30.73], [5.96, 4.34, 30.19], [1.99, 2.25, 41.03], [0.01, 2.25, 40.17], [1.0, 3.3, 38.5], [6.96, 3.3, 37.64], [2.0, 2.24, 35.95], [0.01, 2.24, 35.09], [1.0, 3.3, 33.4], [6.96, 3.3, 32.55], [0.02, 4.35, 30.79], [0.03, 2.24, 30.2], [3.98, 0.14, 41.03], [1.99, 0.14, 40.17], [2.99, 1.19, 38.5], [1.0, 1.19, 37.64], [3.98, 0.13, 35.95], [2.0, 0.13, 35.09], [3.0, 1.19, 33.4], [1.01, 1.19, 32.56], [2.0, 2.24, 30.8], [1.99, 0.13, 30.19], [5.96, 2.25, 41.03], [3.98, 2.25, 40.17], [4.97, 3.3, 38.5], [2.99, 3.3, 37.64], [5.97, 2.24, 35.95], [3.98, 2.24, 35.09], [4.98, 3.29, 33.4], [2.99, 3.29, 32.56], [3.98, 4.35, 30.84], [3.97, 2.25, 30.19], [0.01, 0.14, 41.03], [5.96, 0.14, 40.17], [6.96, 1.19, 38.5], [4.97, 1.19, 37.64], [0.01, 0.13, 35.95], [5.97, 0.13, 35.09], [6.96, 1.19, 33.4], [4.97, 1.18, 32.55], [5.97, 2.24, 30.74], [5.98, 0.13, 30.19], [1.99, 6.47, 41.03], [0.01, 6.46, 40.17], [1.0, 7.51, 38.5], [6.96, 7.51, 37.64], [2.0, 6.46, 35.95], [0.01, 6.46, 35.09], [1.01, 7.51, 33.4], [6.96, 7.51, 32.56], [0.01, 0.14, 30.84], [0.03, 6.46, 30.2], [5.96, 6.47, 41.03], [3.98, 6.46, 40.17], [4.97, 7.51, 38.5], [2.99, 7.51, 37.64], [5.97, 6.46, 35.95], [3.98, 6.46, 35.09], [4.98, 7.51, 33.39], [2.99, 7.51, 32.55], [3.98, 0.13, 30.79], [3.97, 6.45, 30.2]], "largest_force_eV_per_A": 0.033}, "notes_on_the_results": {"warnings": ["The slab of CsPbBr₃ carries a field, by which its levels are put 0.13 eV higher at the interface than in its middle. The values are less sure for that.", "The calculated cell of CsPbBr₃ differs in shape from its measured one by over 5%, so the fit and the strains may not be the real crystal's.", "The comparison with measurements had no search of the whole zone, and took every spin–orbit shift from r²SCAN, so it doesn't test how the edges of CsPbBr₃ are found here."]}, "run_times": ["structure search with the learned potential PET-MAD and D3 (120 atoms): 202 s on 16 vCPUs (AMD EPYC).", "r²SCAN+rVV10 potentials and edges of a bulk crystal in our DFT code (20 atoms): 8 s on 16 vCPUs (AMD EPYC).", "HSE06 band edges of a bulk crystal in our DFT code (20 atoms): 24 s on 60 vCPUs (AMD EPYC).", "r²SCAN+rVV10 relaxation of a slab in our DFT code, 5 runs (40 to 120 atoms): 26 to 453 s each on 16 vCPUs (AMD EPYC, Intel Xeon).", "r²SCAN+rVV10 single point of a slab in our DFT code, 5 runs (40 to 120 atoms): 29 to 306 s each on 16 vCPUs (AMD EPYC, Intel Xeon).", "HSE06 band edges of CsPbBr₃, at listed points and over the zone, in our DFT code (20 atoms): 19 s on 16 vCPUs (AMD EPYC).", "HSE06 band edges of CsPbBr₃ over the zone, without and with spin–orbit coupling, each started from r²SCAN, in our DFT code (20 atoms): 194 s on 16 vCPUs (Intel Xeon)."]}